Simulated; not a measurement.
{"formula": "Sr6IrCu", "space_group": "C2/m", "property": "Bader charges", "method": {"name": "r²SCAN+rVV10, with Bader's analysis of the density", "program": "our DFT code", "known_error": "In our tests on over 100 crystals, our DFT code's and VASP's mean charges of an element differed by 0.01 e in the median, and by about 0.3 e at most, in perchlorates, where our DFT code's match a calculation with all the electrons."}, "notes": ["Sites are numbered by element in the order of the structure's list, and are given only where an element's atoms differ by 0.05 e or more.", "A Bader charge is not an oxidation state: in a salt it's usually smaller, and in an alloy it also counts how the atoms share the space.", "Our own script averages the atoms' charges, and gives any maximum of the density on a bond between two like atoms of a non-metal or metalloid to those atoms.", "Electrons between the atoms, as in an electride, count as an atom's unless the density has a maximum there.", "The values leave out spin–orbit coupling."], "values": {"mean_charges_e": {"Sr": 0.83, "Ir": -3.0, "Cu": -2.01}, "charges_of_unlike_sites_e": {"Sr1": 0.7, "Sr2": 0.9}, "mean_basin_volumes_Å3": {"Sr": 37.0, "Ir": 62.7, "Cu": 54.0}}, "structure": {"cell": {"a": 7.43, "b": 12.898, "c": 7.416, "beta": 107.5}, "sites": [["Sr", "4i", 0.2476, 0, 0.7609], ["Sr", "8j", 0.2346, 0.1582, 0.2432], ["Ir", "2a", 0, 0, 0], ["Cu", "2d", 0, 0.5, 0.5]], "relaxed_in": "r²SCAN+rVV10", "starting_structure": "a calculated one from the Alexandria database"}, "ground_state": {"method": "r²SCAN+rVV10", "program": "our DFT code", "energy_above_hull_meV_per_atom": 60, "magnetic_order": "none"}, "run_times": {"this_property": ["Our DFT code, r²SCAN+rVV10 single point with Bader charges (8 atoms, 288 k-points): 19 s on 16 vCPUs (AMD EPYC)."]}}